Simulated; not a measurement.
{"formula": "Zn2MnAl3S8", "space_group": "R-3m", "property": "lattice thermal conductivity", "of": {"temperature_K": 300}, "method": {"name": "the phonons' Boltzmann equation with three-phonon, four-phonon and isotope scattering but none by electrons or spins, and wave-like tunnelling between branches, on forces from r²SCAN", "program": "The DFT code, phono3py 4.13 and FourPhonon 1.3, with our own scripts for the force constants", "known_error": "In our test on six metals, against the lattice's part in published calculations that have the electrons' scattering, three came within 15% and three were about 2 to 4 times too high, and four carbides and nitrides that we checked for their high values were 4 to 9 times too high."}, "notes": ["The crystal is taken as perfectly ordered, and any mixing of its elements on one kind of site, as in a solid solution, would usually lower the conductivity, and greatly if their masses differ widely.", "The conductivity is a mean over directions, for the perfect lattice as it is at 0 K, whether or not that survives to this temperature.", "The force constants were fitted to the forces in 86 randomly displaced supercells, without the long-range forces of Born charges, which need a gap.", "The forces are those of the ferromagnetic state that was calculated, at 0 K. Heat that the spins carry is left out, and so is their scattering of phonons. That scattering would lower the lattice's part, above all where the spins are disordered.", "In r²SCAN the crystal has no gap, or one of under 0.1 eV. Heat that electrons carry, which is most of a good metal's, is left out, and so is their scattering of phonons. In our test, InAs, InSb and black phosphorus, whose calculated gaps are under 0.1 eV, came within 13% of their measured conductivities. Cu, TiC and θ-TaN came within 15% of the lattice's part in published calculations that have that scattering, but W was 4 times as high. Al was about 2 to 3.5 times as high as published even without it. TiN, HfN, TaC and NbC, which were checked for their high values, were 4 to 9 times as high as published lattice parts.", "The strongest bonds set the cubic forces' share, which says little of a loosely held atom.", "The carriers' medians are weighted by the heat that each mode carries, and that of the free path needn't be the product of the other two. These medians follow whichever modes still carry the heat, so more scattering can raise them.", "Branches are counted from the lowest at each wavevector.", "The phonons' mesh has 729 wavevectors, and a listed mode's share of the heat is that of all its equivalent wavevectors together. The modes nearest Γ also stand for the longer waves that the mesh misses, so their shares, and those of the lowest frequencies, depend on the mesh.", "Tunnelling between branches is in the conductivity, and is left out of the shares of the heat and of the medians.", "An element's sites are numbered in the order in which the structure lists them.", "The heat capacity and the diffusivity too are the vibrations' alone.", "The supercells' electrons are smeared by 0.2 eV, which weakens any anomaly that comes from the Fermi surface.", "Wavevectors q are in the reciprocal axes of the conventional cell.", "The remaining notes are on the crystal's structure and ground state.", "Without a U, r²SCAN can turn an insulating sulfide or selenide with moments into a metal, as r²SCAN did GaV₄S₈ in our tests, though most such metals had no gap in HSE06 either.", "r²SCAN can give a metal moments that are too large, or that the real one lacks, and can choose the wrong order."], "caution": "The crystal's structure or ground state is in some doubt; see the notes after the results.", "structure": {"cell": {"a": 7.101, "c": 17.364}, "sites": [["Zn", "6c", 0, 0, 0.3755], ["Mn", "3a", 0, 0, 0], ["Al", "9d", 0.5, 0, 0.5], ["S", "6c", 0, 0, 0.241], ["S", "18h", 0.1554, 0.8446, 0.0879]], "relaxed_in": "r²SCAN", "starting_structure": "a calculated one, made by putting other elements into a structure from the Materials Project or the Crystallography Open Database and relaxing it with the learned potential PET-OMat"}, "values": {"conductivity_W_per_m_K": 8.7, "conductivity_by_axis_W_per_m_K": {"a": 8.6, "b": 8.6, "c": 8.7}, "isotopically_pure_conductivity_W_per_m_K": 8.8, "conductivity_in_100_nm_grains_W_per_m_K": 4.8, "conductivity_by_axis_within_one_100_nm_grain_W_per_m_K": {"a": 4.8, "b": 4.8, "c": 4.6}, "frequency_below_which_heat_is_carried_in_100_nm_grains_cm-1": {"50%": 80, "90%": 206}, "percent_of_heat_by_the_lowest_three_branches_in_100_nm_grains": 68, "lattice_thermal_diffusivity_mm2_per_s": 4.3, "isochoric_heat_capacity_MJ_per_m3_K": 2.02, "heat_carriers": {"median_free_path_nm": 78, "median_speed_km_per_s": 3.8, "median_lifetime_ps": 20, "percent_of_heat_capacity_that_carries_half_the_heat": 0.56}, "frequency_below_which_heat_is_carried_cm-1": {"50%": 59, "90%": 169}, "percent_of_heat_by_frequency_cm-1": {"0 to 25": 9, "25 to 50": 32, "50 to 75": 23, "75 to 100": 17, "100 to 125": 4, "125 to 150": 3, "150 to 175": 3, "175 to 200": 3, "200 to 225": 2, "over 225": 4}, "percent_of_heat_by_branch": {"1": 19, "2": 35, "3": 28, "4": 2, "5": 1, "6": 0, "7 to 42": 15}, "modes_that_carry_the_most_heat": [{"branch": 3, "at": "q = (1/9, 0, 0)", "equivalent_wavevectors": 6, "frequency_cm-1": 42, "speed_km_per_s": 6.9, "lifetime_ps": 63, "percent_of_heat": 8.3}, {"branch": 2, "at": "q = (1/9, 0, 0)", "equivalent_wavevectors": 6, "frequency_cm-1": 23, "speed_km_per_s": 4.0, "lifetime_ps": 110, "percent_of_heat": 4.9}, {"branch": 3, "at": "q = (0, 0, 1/3)", "equivalent_wavevectors": 2, "frequency_cm-1": 45, "speed_km_per_s": 7.0, "lifetime_ps": 81, "percent_of_heat": 4.4}, {"branch": 2, "at": "q = (1/9, 0, 1/3)", "equivalent_wavevectors": 6, "frequency_cm-1": 36, "speed_km_per_s": 4.2, "lifetime_ps": 89, "percent_of_heat": 4.1}, {"branch": 1, "at": "q = (0, 1/9, 1/3)", "equivalent_wavevectors": 6, "frequency_cm-1": 35, "speed_km_per_s": 4.4, "lifetime_ps": 55, "percent_of_heat": 2.7}, {"branch": 3, "at": "q = (1/9, 0, 1/3)", "equivalent_wavevectors": 6, "frequency_cm-1": 59, "speed_km_per_s": 6.5, "lifetime_ps": 25, "percent_of_heat": 2.7}, {"branch": 2, "at": "q = (0, 1/9, 1/3)", "equivalent_wavevectors": 6, "frequency_cm-1": 36, "speed_km_per_s": 4.0, "lifetime_ps": 64, "percent_of_heat": 2.6}, {"branch": 2, "at": "q = (1/9, 1/9, 0)", "equivalent_wavevectors": 6, "frequency_cm-1": 44, "speed_km_per_s": 4.1, "lifetime_ps": 63, "percent_of_heat": 2.3}], "heat_capacity_weighted_anharmonic_linewidth_percent_of_frequency": 1.7, "cubic_forces_at_classical_thermal_displacements_percent_of_harmonic": 17, "four_phonon_percent_of_heat_carrying_phonons_scattering": 4, "tunnelling_percent_of_conductivity": 5}, "ground_state": {"method": "r²SCAN", "program": "dft", "energy_above_hull_meV_per_atom": 13, "magnetic_order": "ferromagnetic"}, "notes_on_the_results": {"notes": ["The conductivity would be 4% higher without four-phonon scattering, and unchanged in the relaxation-time approximation.", "Our own correction for the longest sound waves, which phono3py's mesh samples poorly, gives 14% of the conductivity.", "The grains' walls are taken to scatter every phonon. The conductivity in grains includes 0.40 W/(m K) of tunnelling, which was calculated again with the walls' scattering added to the modes' widths. The values by axis within one grain include tunnelling.", "Tunnelling isn't calculated again for the mean values without four-phonon scattering and with one isotope of each element, but is held at 0.41 W/(m K).", "By the fitted force constants, the lowest optical mode at Γ is 116 cm⁻¹, moving the atoms mostly along c, with 48% of its kinetic energy on Zn, 24% on Mn and 24% on S (21% on S2); and the lowest mode of the waves that double the cell, at q = (0, 0, 3/2), is 67 cm⁻¹, moving the atoms mostly perpendicular to c, with 50% of its kinetic energy on S (37% on S2 and 13% on S1), 26% on Al and 24% on Zn. A mode can be low because its atoms are heavy, so these shares needn't show which atom is held most loosely.", "A separate calculation of its harmonic spectrum, by frozen waves, found no imaginary mode at its own wavevectors.", "The remaining notes are on the crystal's structure and ground state.", "The Mn ions lie on a symmetry axis and, by a rough count from the net moment, may have their d level partly filled. Uniform strains that split it led to no clearly lower state, but no run started from a Jahn–Teller distortion that alternates from ion to ion. So r²SCAN could have missed a gap that needs such a distortion, or an order of the orbitals or charges.", "The ground state's Fermi level lies about 0.4 eV below a gap of about 0.4 eV, with 1 hole between them for every 14 atoms."]}, "run_times": {"this_property": ["Drawing of randomly displaced supercells: 2 s on 4 vCPUs (AMD EPYC).", "r²SCAN single point, 90 runs (spin-polarised): from 17 s (42 atoms, 24 k-points) to 97 s (70 atoms, 40 k-points) on 16 vCPUs (AMD EPYC), summing to 55 min.", "phono3py and FourPhonon, phonon Boltzmann transport with three-phonon scattering and randomly sampled four-phonon processes, after a fit of force constants to given forces (14 atoms, 729 three-phonon q-points): 7.0 min on 16 vCPUs (AMD EPYC).", "Together these used 17 vCPU-hours."]}}